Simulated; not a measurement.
{"material": "amorphous InGaZnO₄", "defect": "F in place of O", "method": "These results are calculated by density functional theory, in the hybrid HSE06 unless a key names another functional. The film is modelled by 6 periodic cells, with no surface, which were chosen from 8 for a low energy and a wide gap. First the learned potential PET-MAD-S 1.6 quenched them from the melt at about 60 K/ps, with springs to keep hot anions from pairing. r²SCAN then aged each by keeping whichever of over 100 local disturbances lowered it, and r²SCAN+rVV10 relaxed it to zero stress. Plain r²SCAN then relaxed its atoms once more. Each site is a random O atom of a cell. The film only relaxes about the defect, and isn't melted or annealed with it, so an impurity that was there during growth may be bonded otherwise. Our plane-wave PAW DFT code relaxed each charge at fixed volume and spin, first in r²SCAN (500 eV) from distorted starts and from the neighbouring charges' structures, and then in HSE06 (450 eV) from the best of those, at the k-point (¼, ¼, ¼), with Γ too for the band edges. Spin–orbit coupling and zero-point motion are left out. Charged cells have Kumagai and Oba's correction, and vertical levels that of Gake et al., both in our own code, with the film's dielectric constants from perturbation theory in r²SCAN, at Γ in one to three of its cells.", "known_error": "In our tests, mostly on vacancies, H and main-group guests in oxides and nitrides, a site's thermodynamic level in HSE06 moved by 0.05 eV in VASP at the same structures (root mean square), by 0.2 in a cell four times as large, and by 0.2 with 60% more starts, which moved a mean of six sites by 0.1. Most hardly moved, and a few by 1 eV or more. Those starts moved HSE06's vertical levels by 0.4 eV, and formation energies in both HSE06 and r²SCAN by 0.2, apart from two sites in Si₃N₄. Where we compared them, HSE06's gaps of such cells lay from about 1.5 eV under measured ones (SiO₂ and AlN) to about 1 over (Nb₂O₅), so whether a level near an edge is in a real film's gap isn't settled.", "check_against_measurements": "In HSE06, eleven vertical levels in amorphous oxides were 0.9 eV from measured absorption, photoemission and detrapping energies (root mean square), which misses our bar of 0.6, though an absorption also has the attraction that these leave out. The error in a change was 1.2 eV, against 2.1 for predicting none. HSE06's thermodynamic levels in two silicate glasses failed against redox potentials in melts: under 80% of pairs were in order, and changes were worse than predicting none. A melt compensates each charge and these cells don't, and the errors follow the defect's charge, by about 1 eV for each unit.", "definitions": "A level is the Fermi level at which two relaxed charges are equal in energy, whatever barrier lies between them. A vertical level keeps the atoms of its first charge, and has no attraction between electron and hole. Each method's edges are its own highest filled and lowest empty levels of the same cell with nothing added. They can be tail states, and they and the film's own traps can lie on the miscoordinated atoms that a fast quench leaves. U is the level at which a charge gains an electron less that at which it loses one. It is given only at sites where every carrier is on or beside the defect, so its mean needn't be the difference of the mean levels. A carrier counts as spread if under about half of it lies in a sphere of 15 atoms' volume. So small a cell can't hold a shallow, hydrogen-like state. A state with no unpaired electron is spin-restricted. Each method has its own state of each charge, which is the lowest that it found, except that one with a spread carrier has to be 0.7 eV lower to count, and one with a carrier trapped elsewhere 0.5 eV. Charges that weren't tried can be lower, as the film itself can trap further carriers. A bond is any contact within 0.45 Å of the covalent radii's sum that no third atom bridges at over 80°. Formation energies have the Fermi level at the method's own valence edge, and exchange atoms with F₂ molecules and O₂ molecules. They leave out what the glass itself gained, where undoing the defect shows a gain. An atom's spin or share is that in its Voronoi cell.", "charges_tried": ["+1", "0", "−1"], "site": "6 of 6", "place_angstrom": [7.59, 7.55, 8.59], "bonds_of_the_O_that_was_there_in_r2scan": "Ga at 1.88, Zn at 1.96, In at 2.20, In at 2.27 Å", "the_host_cells_atoms_by_number_of_bonds_in_r2scan": {"Ga": {"4": 10, "5": 4, "6": 1}, "In": {"5": 8, "6": 7}, "O": {"3": 29, "4": 31}, "Zn": {"3": 1, "4": 10, "5": 4}}, "structure_before_relaxing_made_from_the_r2scan_host": {"lattice_angstrom": [[10.852, 0.009, 0.116], [0.005, 11.096, 0.023], [0.115, 0.02, 10.898]], "positions_angstrom": {"Ga1": [1.98, 8.16, 0.97], "Ga2": [5.51, 4.21, 3.62], "Ga3": [10.78, 1.68, 2.45], "Ga4": [3.16, 4.22, 8.77], "Ga5": [2.85, 0.72, 4.8], "Ga6": [7.01, 8.14, 6.9], "Ga7": [9.15, 3.21, 10.74], "Ga8": [-0.01, 5.17, 2.72], "Ga9": [3.76, 7.09, 9.47], "Ga10": [5.55, 5.18, 7.57], "Ga11": [4.86, 7.73, 2.02], "Ga12": [4.9, 6.99, 5.09], "Ga13": [1.64, 10.48, 9.37], "Ga14": [3.97, 1.52, 7.95], "Ga15": [0.06, 2.41, 5.04], "In16": [0.74, 5.44, 10.12], "In17": [9.33, 0.13, 10.84], "In18": [3.83, 9.48, 6.91], "In19": [6.89, 8.58, 10.39], "In20": [1.81, 6.89, 6.87], "In21": [9.7, 8.4, 8.48], "In22": [9.42, 7.43, 0.89], "In23": [0.25, 2.29, 8.01], "In24": [10.63, 9.72, 3.07], "In25": [7.03, 9.74, 2.78], "In26": [8.84, 0.07, 5.67], "In27": [7.78, 1.88, 2.81], "In28": [2.65, 11.22, 1.82], "In29": [6.36, 1.34, 10.68], "In30": [6.59, 5.05, 0.94], "O31": [7.24, 0.03, 4.24], "O32": [2.4, 2.44, 8.46], "O33": [6.36, 2.83, 1.26], "O34": [9.89, 6.07, 4.13], "O35": [5.69, 9.21, 1.35], "O36": [6.45, 10.56, 9.72], "O37": [4.61, 5.48, 9.2], "O38": [4.25, 0.77, 0.54], "O39": [7.52, 0.29, 1.38], "O40": [4.84, 8.38, 10.06], "O41": [3.23, 7.75, 5.34], "O42": [2.32, 6.85, 10.66], "O43": [8.4, 1.73, 9.76], "O44": [2.53, 4.11, 10.57], "O45": [-0.14, 0.96, 6.41], "O46": [4.26, 1.05, 6.19], "O47": [8.71, 8.5, 2.8], "O48": [10.74, 3.49, 9.83], "O49": [2.96, 8.03, 8.11], "O50": [9.97, 6.67, 9.68], "O51": [7.92, 4.44, 10.33], "O52": [2.38, 10.36, 5.8], "O53": [7.41, 1.24, 6.77], "O54": [4.79, 6.08, 1.21], "O55": [9.07, 9.21, 10.45], "O56": [1.63, 5.49, 5.31], "O57": [1.62, 2.02, 1.53], "O58": [10.26, 9.62, 5.09], "O59": [10.41, 0.04, 1.59], "O60": [4.02, 0.57, 3.37], "O61": [1.85, 5.41, 2.53], "O62": [0.33, 8.14, 1.71], "O63": [2.05, 2.44, 4.96], "O64": [2.31, 9.88, 11.06], "O65": [9.35, 2.55, 1.52], "O66": [4.03, 3.65, 2.54], "O67": [5.84, 9.59, 6.77], "O68": [3.09, 8.12, 2.42], "O69": [3.36, 10.88, 8.65], "O70": [6.24, 2.58, 4.07], "O71": [5.53, 6.85, 6.8], "O72": [7.85, 7.39, 5.49], "O73": [10.42, 3.55, 6.54], "O74": [10.58, 7.14, 6.85], "O75": [5.79, 7.75, 3.66], "O76": [4.19, 3.95, 7.16], "O77": [1.3, 11.23, 3.43], "O78": [8.48, 9.68, 7.24], "O79": [10.24, 5.44, 1.14], "O80": [9.61, 1.44, 4.08], "O81": [7.25, 4.56, 7.67], "O82": [7.41, 6.98, 0.69], "O83": [0.5, 0.83, 9.68], "O84": [4.46, 5.23, 4.71], "O85": [0.61, 9.52, 8.22], "O86": [7.01, 5.08, 3.0], "O87": [1.76, 5.32, 8.25], "O88": [5.48, 2.07, 8.86], "O89": [0.21, 3.41, 3.37], "Zn90": [6.93, 10.81, 7.91], "Zn91": [4.45, 10.25, 10.31], "Zn92": [3.23, 5.01, 1.14], "Zn93": [7.74, 6.73, 3.68], "Zn94": [10.51, 5.32, 5.87], "Zn95": [1.59, 2.38, 10.54], "Zn96": [7.19, 2.69, 8.01], "Zn97": [9.67, 7.8, 5.23], "Zn98": [2.2, 3.36, 3.05], "Zn99": [2.99, 4.13, 5.66], "Zn100": [5.96, 1.13, 5.34], "Zn101": [0.63, 10.22, 6.4], "Zn102": [4.82, 1.91, 2.2], "Zn103": [8.26, 5.74, 8.96], "Zn104": [2.43, 6.71, 3.83], "F105": [7.59, 7.55, 8.59]}}, "gap_in_hse06_ev": 2.77, "gap_in_r2scan_ev": 1.54, "levels": [{"charges": "+1/0", "above_valence_edge_in_hse06_ev": null, "below_conduction_edge_in_hse06_ev": null, "notes_on_hse06": ["Here there is no value, as a carrier is spread over the cell at charge 0."]}, {"charges": "0/−1", "above_valence_edge_in_hse06_ev": null, "below_conduction_edge_in_hse06_ev": null, "notes_on_hse06": ["Here there is no value, as a carrier is spread over the cell at charge 0 and −1."]}], "states_in_hse06": [{"charge": "+1", "unpaired_electrons": 0, "lowest_of_the_charges_tried_at_fermi_levels": "throughout the gap", "formation_energy_in_hse06_ev": -3.27, "formation_energy_in_r2scan_ev": -2.31, "correction_included_in_hse06_ev": 0.15, "bonds_of_the_added_F": "Ga at 1.99, Zn at 2.15, In at 2.36 Å", "unpaired_electrons_tried_in_either_method": [0], "starts": {"HSE06": 1, "r²SCAN": 6}, "largest_force_ev_per_angstrom": 0.013, "relaxed_positions_of_atoms_that_moved_over_0.15_angstrom": {"Ga6": [7.01, 8.22, 6.77], "In19": [6.85, 8.65, 10.52], "Zn103": [8.39, 5.59, 8.97]}}, {"charge": "0", "unpaired_electrons": 1, "carriers": "some spread over the cell", "bonds_of_the_added_F": "Ga at 1.99, Zn at 2.14, In at 2.37 Å", "atoms_with_most_spin": [{"atom": "In17", "spin": 0.03, "from_the_added_atom_angstrom": 4.7, "bonds": "O at 2.02, O at 2.09, O at 2.12, O at 2.24, O at 2.41 Å"}], "unpaired_electrons_tried_in_either_method": [1], "starts": {"HSE06": 3, "r²SCAN": 10}, "largest_force_ev_per_angstrom": 0.018, "relaxed_positions_of_atoms_that_moved_over_0.15_angstrom": {"In19": [6.85, 8.65, 10.53], "O78": [8.42, 9.54, 7.27], "Zn103": [8.41, 5.59, 8.95], "F105": [7.45, 7.47, 8.57]}}, {"charge": "−1", "unpaired_electrons": 0, "carriers": "some spread over the cell", "bonds_of_the_added_F": "Ga at 1.99, Zn at 2.15, In at 2.36 Å", "other_minima": [{"uncorrected_energy_over_this_in_hse06_ev": 0.72, "unpaired_electrons": 2}], "unpaired_electrons_tried_in_either_method": [0, 2], "starts": {"HSE06": 2, "r²SCAN": 18}, "largest_force_ev_per_angstrom": 0.04, "relaxed_positions_of_atoms_that_moved_over_0.15_angstrom": {"In19": [6.85, 8.66, 10.53], "O78": [8.41, 9.53, 7.28], "Zn103": [8.42, 5.58, 8.92], "F105": [7.43, 7.45, 8.58]}}]}